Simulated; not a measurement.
{"step": "cyclo[CCH2CH2CHCHCH2CH2CH]* → cyclo[CCH2CHCHCHCH2CH2CH]* + H*", "face": "IrSi(011)", "about": "Part of a network of reactions for the thermal atomic layer deposition of IrSi on itself. The slab was cut from the crystal at rev-vdW-DF2's lattice (a = 5.556, b = 3.295, c = 6.265 Å), and is 7.4 Å thick, with its lowest 50% of atoms held and Si outermost. In rev-vdW-DF2 it had the lowest surface energy, by only 1 to 3%, of 38 endings of 9 low-index faces that aren't polar, each in its smallest cell, at chemical potentials midway between those of the film's equilibria with its two neighbouring solids. In rev-vdW-DF2's tests of this slab with Cl, CO and an adatom, a finer k-mesh than the energies' moved an energy of adsorption by up to 0.03 eV (1.6%), and more held layers by 0.07 eV (4.1%), where the percentages are of those energies' mean size.", "method": "Plane-wave PAW DFT in our DFT code. rev-vdW-DF2 made the structures and vibrations, from starts that learned potentials proposed, and r²SCAN+rVV10, optB88-vdW and RPBE are single points on those structures. optB88-vdW is close kin to rev-vdW-DF2, so their agreement shows little, and RPBE has no dispersion, so it binds large fragments too weakly. A star marks what is adsorbed. Each fragment is alone in its cell on a clean face, where a film that grows is crowded and rough. Energies are electronic, with no zero-point energy unless they say so. The slab is Ir48Si48, with its lowest 48 atoms held, in a cell of 1.57 nm² by 25 Å, with a dipole correction. Its k-mesh is 2×2 shifted for structures and 2×2 shifted for energies, which are extrapolated from a Gaussian smearing of 0.2 eV. Each energy had a search for lower electronic states. rev-vdW-DF2's also tested for a magnet, and the other methods have spin only where it found one. Wavenumbers are with the slab held still, so by the reduced mass the stretch of a bond to one of its atoms is too low, by up to about half where that atom is much the lighter. Reactants and products are each at their lowest found, and apart, from runs that aren't among those timed here. Atoms count as bonded within 1.22 times the sum of their covalent radii plus 0.1 Å, and hollows of different stacking aren't told apart.", "search": "The learned potential PET-MAD began 18 scans and 40 guesses with the bonds half made, and refined the lowest, which it also tried at 24 other places. Another learned potential climbed from 32 copies of the lowest tops. DFT tried 2 of the lowest paths, and a lower one may exist. Moves between sites and conformers are taken to be faster than the step. One calculator jumped between all these structures, which is the likely cause of any warning on its trajectory's energy.", "known_errors": ["Against 15 barriers of small molecules on Ru, Rh, Ir and NiAl, derived from measurements (three are those of functionals that match molecular beams, one of them RPBE), the mean absolute error was 0.41 eV (46% of the mean size) in rev-vdW-DF2, 0.50 (55%) in r²SCAN+rVV10, 0.35 (39%) in optB88-vdW and 0.16 (18%) in RPBE. On average rev-vdW-DF2 put the 7 from the gas 0.56 eV (77%) too low, the 5 splittings on the surface 0.29 eV (31%) too low and the 3 recombinations 0.28 eV (22%) too high. In rev-vdW-DF2, 29 differences between them of over 0.2 eV (0.87 on average) were 58% off, and 86% had the right sign. So rev-vdW-DF2 missed our pass mark (0.2 eV and 25%, with differences under 50% off and 85% right in sign). RPBE met it. Trends between faces are barely tested. No measured case had a halogen, a precursor or a large ligand, or was on Mo or a silicide.", "A random 162 steps were searched again on PET-MAD alone, about three times as hard and from another seed. In rev-vdW-DF2 its top was over 0.1 eV lower (about 14% of a typical barrier) in 24, and that much higher in 11. Only 10 of the lower ones were converged saddles that lead to the products, and those were at most 0.5 eV lower.", "As a test of the program alone, VASP made r²SCAN+rVV10 single points on the same structures for 1099 steps of smaller fragments without spin. Its barriers differed from our DFT code's by a mean 0.004 eV (0.6% of their mean size), and by at most 0.03."], "outcome": "The top is a saddle that was converged on DFT's forces, with a negative curvature along its mode. DFT relaxations from its two sides gave the structures before and after it. Those could stop at 0.05 eV/Å, so either may be a shelf and no true minimum.", "top_above_the_reactants_eV": {"rev-vdW-DF2": 0.33, "r²SCAN+rVV10": 0.51, "optB88-vdW": 0.14, "RPBE": 0.04, "range": "0.47 eV, 184% of their mean size (0.37 eV without RPBE)"}, "reaction_energy_eV": {"rev-vdW-DF2": 0.04, "r²SCAN+rVV10": 0.1, "optB88-vdW": -0.07, "RPBE": -0.14, "range": "0.24 eV, of values near zero (0.17 eV without RPBE)", "signs": "differ"}, "rates": {"about": "By transition-state theory, at kT/h over the highest in free energy of the top and the two sides, with no tunnelling, diffusion or count of equivalent paths. Where two fragments meet, a constant is per site, and is to be multiplied by both coverages. The adsorbate's atoms vibrate harmonically on a rigid slab, with imaginary modes and those under 50 cm⁻¹ raised to that, which understates the entropy of what is loosely bound.", "°C": [200, 300, 400], "forward": {"rev-vdW-DF2_zero_point_change_to_the_top_eV": -0.09, "rev-vdW-DF2_prefactor_over_the_top_at_300_°C_per_s": "4.5e+13", "log10_rate_constant_per_s": {"rev-vdW-DF2": [11.0, 11.5, 11.9], "r²SCAN+rVV10": [9.1, 10.0, 10.6], "optB88-vdW": [13.0, 13.1, 13.1], "RPBE": [13.0, 13.1, 13.1], "range": [3.9, 3.1, 2.5], "range_without_RPBE": [3.9, 3.1, 2.5]}}, "backward": {"rev-vdW-DF2_zero_point_change_to_the_top_eV": 0.01, "rev-vdW-DF2_prefactor_over_the_top_at_300_°C_per_s": "4.5e+12", "log10_rate_constant_per_s": {"rev-vdW-DF2": [9.5, 10.0, 10.4], "r²SCAN+rVV10": [8.2, 9.0, 9.5], "optB88-vdW": [10.3, 10.6, 10.8], "RPBE": [9.5, 10.0, 10.3], "range": [2.1, 1.6, 1.3], "range_without_RPBE": [2.1, 1.6, 1.3]}}}, "in_rev-vdW-DF2": {"apart": {"cyclo[CCH2CH2CHCHCH2CH2CH]*": "C to 1 Ir (×2); C to 1 Si (×2)", "cyclo[CCH2CHCHCHCH2CH2CH]*": "C to 1 Si (×2); C to 1 Ir", "H*": "H to 1 Ir"}, "along_the_path": {"before": {"eV_against_the_top_on_the_structures_mesh": -0.15, "parting_C14–H16_Å": 1.11, "bonded": "C to 1 Si"}, "top": {"eV_against_the_top_on_the_structures_mesh": 0.0, "parting_C14–H16_Å": 1.23, "bonded": "C to 1 Si (×2)"}, "after": {"eV_against_the_top_on_the_structures_mesh": -0.42, "parting_C14–H16_Å": 2.34, "bonded": "C to 1 Si (×2); H to 1 Ir"}}, "at_the_top": {"bonds_to_the_slab_Å": {"C1–Si(s)": [1.88], "C10–Si(s)": [2.18]}, "own_bonds_Å": {"C1–C2": 1.35, "C2–C4": 1.5, "C4–C7": 1.54, "C7–C10": 1.53, "C10–C12": 1.42, "C12–C14": 1.44, "C14–H16": 1.23, "C1–C17": 1.51, "C14–C17": 1.53}, "bader_charge_e": -0.73, "bader_charges_e": {"C1": -0.68, "C2": -0.06, "C4": 0.05, "C7": 0.05, "C10": -0.32, "C12": -0.04, "C14": -0.04, "C17": 0.05}, "work_function_eV": {"clean": 4.95, "with_it": 4.33}, "largest_move_of_a_slab_atom_Å": 0.22, "wavenumbers_cm-1": "84i 62 98 112 187 204 248 275 283 326 347 382 490 577 582 661 710 774 798 832 843 881 900 963 983 1004 1016 1067 1097 1132 1171 1193 1201 1236 1253 1267 1297 1313 1317 1353 1384 1403 1425 1429 1448 1591 1638 2909 2924 2933 2948 2959 2974 2975 2982 2991 3000", "structure_Å": "C1 0.00 0.00 2.02; C2 1.16 -0.53 2.46; H3 1.64 -1.33 1.88; C4 1.99 0.06 3.55; H5 2.58 -0.72 4.07; H6 1.38 0.57 4.31; C7 2.98 1.06 2.93; H8 3.61 0.54 2.18; H9 3.67 1.39 3.72; C10 2.43 2.36 2.31; H11 3.24 3.10 2.30; C12 1.18 2.98 2.48; H13 1.23 4.08 2.36; C14 -0.18 2.51 2.35; H15 -0.90 3.30 2.59; H16 -0.25 2.49 1.12; C17 -0.69 1.12 2.74; H18 -0.62 1.00 3.84; H19 -1.77 1.10 2.50; Si(s) -0.31 -0.30 0.19; Si(s) 2.26 2.29 0.13"}}, "run_times": ["a search for a fragment's poses with the learned potential PET-MAD (115 atoms): 843 s on 16 vCPUs (Intel Xeon).", "a search for a step's saddles with the learned potential PET-MAD (115 atoms): 1,331 s on 16 vCPUs (AMD EPYC).", "rev-vdW-DF2 search for a saddle and its ends in our DFT code, with the learned potential PET-MAD choosing the steps (115 atoms): 1,388 s on 16 vCPUs (AMD EPYC).", "rev-vdW-DF2 relaxation of a slab in our DFT code (96 atoms): 55 s on 16 vCPUs (AMD EPYC).", "rev-vdW-DF2 single point on a slab in our DFT code, with a search for lower electronic states, 3 runs (96 to 115 atoms): 29 to 280 s each on 16 vCPUs (AMD EPYC).", "r²SCAN+rVV10 single point on a slab in our DFT code, with a search for lower electronic states, 2 runs (96 to 115 atoms): 116 to 168 s each on 16 vCPUs (AMD EPYC).", "optB88-vdW single point on a slab in our DFT code, with a search for lower electronic states, 2 runs (96 to 115 atoms): 31 to 88 s each on 16 vCPUs (AMD EPYC, Intel Xeon).", "RPBE single point on a slab in our DFT code, with a search for lower electronic states, 2 runs (96 to 115 atoms): 21 to 42 s each on 16 vCPUs (AMD EPYC, Intel Xeon).", "searches for saddles and their ends with a learned potential, and not DFT (115 atoms): 15 s on one shared H100.", "rev-vdW-DF2 force constants of an adsorbate by finite differences in our DFT code, 4 runs (115 atoms): 701 to 2,571 s each on 16 vCPUs (Intel Xeon)."]}